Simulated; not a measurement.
{"step": "NHNH* → 2 NH*", "face": "Rh(100)", "about": "Part of a network of reactions for the thermal atomic layer deposition of Rh on itself. The slab was cut from the crystal at rev-vdW-DF2's lattice (a = 3.811 Å), and is 7.6 Å thick, with its lowest 60% of atoms held. In rev-vdW-DF2 its surface energy is 14% above that of the lowest face that was tried, (111). In rev-vdW-DF2's tests of this slab with Cl, CO and an adatom, a finer k-mesh than the energies' moved an energy of adsorption by up to 0.01 eV (0.6%), a wider cell (where the site was the same) by 0.007 eV (0.4%), and more held layers by 0.02 eV (1.1%), where the percentages are of those energies' mean size.", "method": "Plane-wave PAW DFT in our DFT code. rev-vdW-DF2 made the structures and vibrations, from starts that learned potentials proposed, and r²SCAN+rVV10, optB88-vdW and RPBE are single points on those structures. optB88-vdW is close kin to rev-vdW-DF2, so their agreement shows little, and RPBE has no dispersion, so it binds large fragments too weakly. A star marks what is adsorbed. Each fragment is alone in its cell on a clean face, where a film that grows is crowded and rough. Energies are electronic, with no zero-point energy unless they say so. The slab is Rh80, with its lowest 48 atoms held, in a cell of 1.16 nm² by 22.5 Å, with a dipole correction. Its k-mesh is 2×2 shifted for structures and 3×3 for energies, which are extrapolated from a Gaussian smearing of 0.2 eV. Each energy had a search for lower electronic states. rev-vdW-DF2's also tested for a magnet, and the other methods have spin only where it found one. Wavenumbers are with the slab held still, so by the reduced mass the stretch of a bond to one of its atoms is too low, by up to about half where that atom is much the lighter. Reactants and products are each at their lowest found, and apart, from runs that aren't among those timed here. Free molecules and solids were relaxed in rev-vdW-DF2 too, in cells and meshes of their own, and each method has one cutoff for them and the slab. Atoms count as bonded within 1.22 times the sum of their covalent radii plus 0.1 Å, and hollows of different stacking aren't told apart.", "search": "The learned potential PET-MAD began 18 scans and 40 guesses with the bonds half made, and refined the lowest, which it also tried at 24 other places. Another learned potential climbed from 32 copies of the lowest tops. DFT tried 1 of the lowest paths, and a lower one may exist. Moves between sites and conformers are taken to be faster than the step. One calculator jumped between all these structures, which is the likely cause of any warning on its trajectory's energy.", "known_errors": ["Against 15 barriers of small molecules on Ru, Rh, Ir and NiAl, derived from measurements (three are those of functionals that match molecular beams, one of them RPBE), the mean absolute error was 0.41 eV (46% of the mean size) in rev-vdW-DF2, 0.50 (55%) in r²SCAN+rVV10, 0.35 (39%) in optB88-vdW and 0.16 (18%) in RPBE. On average rev-vdW-DF2 put the 7 from the gas 0.56 eV (77%) too low, the 5 splittings on the surface 0.29 eV (31%) too low and the 3 recombinations 0.28 eV (22%) too high. In rev-vdW-DF2, 29 differences between them of over 0.2 eV (0.87 on average) were 58% off, and 86% had the right sign. So rev-vdW-DF2 missed our pass mark (0.2 eV and 25%, with differences under 50% off and 85% right in sign). RPBE met it. Trends between faces are barely tested. No measured case had a halogen, a precursor or a large ligand, or was on Mo or a silicide.", "A random 162 steps were searched again on PET-MAD alone, about three times as hard and from another seed. In rev-vdW-DF2 its top was over 0.1 eV lower (about 14% of a typical barrier) in 24, and that much higher in 11. Only 10 of the lower ones were converged saddles that lead to the products, and those were at most 0.5 eV lower.", "As a test of the program alone, VASP made r²SCAN+rVV10 single points on the same structures for 1099 steps of smaller fragments without spin. Its barriers differed from our DFT code's by a mean 0.004 eV (0.6% of their mean size), and by at most 0.03."], "outcome": "The top is a saddle that was converged on DFT's forces, with a negative curvature along its mode. DFT relaxations from its two sides gave the structures before and after it. Those could stop at 0.05 eV/Å, so either may be a shelf and no true minimum.", "top_above_the_reactants_eV": {"rev-vdW-DF2": 0.84, "r²SCAN+rVV10": 0.91, "optB88-vdW": 0.8, "RPBE": 0.84, "range": "0.11 eV, 13% of their mean size (0.11 eV without RPBE)"}, "top_above_the_free_molecule_eV": {"rev-vdW-DF2": -2.28, "r²SCAN+rVV10": -2.57, "optB88-vdW": -2.24, "RPBE": -1.27, "range": "1.30 eV, 62% of their mean size (0.33 eV without RPBE)", "signs": "agree"}, "reaction_energy_eV": {"rev-vdW-DF2": -1.05, "r²SCAN+rVV10": -1.18, "optB88-vdW": -1.01, "RPBE": -0.93, "range": "0.25 eV, 24% of their mean size (0.17 eV without RPBE)", "signs": "agree"}, "rates": {"about": "By transition-state theory, at kT/h over the highest in free energy of the top and the two sides, with no tunnelling, diffusion or count of equivalent paths. Where two fragments meet, a constant is per site, and is to be multiplied by both coverages. The adsorbate's atoms vibrate harmonically on a rigid slab, with imaginary modes and those under 50 cm⁻¹ raised to that, which understates the entropy of what is loosely bound.", "°C": [200, 300, 400], "forward": {"rev-vdW-DF2_zero_point_change_to_the_top_eV": -0.12, "rev-vdW-DF2_prefactor_over_the_top_at_300_°C_per_s": "1.3e+13", "log10_rate_constant_per_s": {"rev-vdW-DF2": [5.3, 6.8, 7.8], "r²SCAN+rVV10": [4.7, 6.2, 7.3], "optB88-vdW": [5.8, 7.1, 8.1], "RPBE": [5.4, 6.8, 7.8], "range": [1.1, 0.9, 0.8], "range_without_RPBE": [1.1, 0.9, 0.8]}}, "backward": {"rev-vdW-DF2_zero_point_change_to_the_top_eV": -0.03, "rev-vdW-DF2_prefactor_over_the_top_at_300_°C_per_s": "5.9e+12", "log10_rate_constant_per_s": {"rev-vdW-DF2": [-7.1, -3.6, -1.1], "r²SCAN+rVV10": [-9.2, -5.3, -2.6], "optB88-vdW": [-6.2, -2.9, -0.5], "RPBE": [-5.8, -2.6, -0.3], "range": [3.4, 2.7, 2.3], "range_without_RPBE": [3.0, 2.4, 2.1]}}, "from_the_gas": {"about": "Of an ideal gas that is trapped at every collision, and then either leaves or takes this step, on 15 sites a nm².", "collisions_per_site_and_s_at_10_Pa": [15000.0, 13000.0, 12000.0], "log10_chance_per_collision": {"rev-vdW-DF2": [0.0, 0.0, 0.0], "r²SCAN+rVV10": [0.0, 0.0, 0.0], "optB88-vdW": [0.0, 0.0, 0.0], "RPBE": [0.0, 0.0, 0.0], "range": [0.0, 0.0, 0.0], "range_without_RPBE": [0.0, 0.0, 0.0]}}}, "in_rev-vdW-DF2": {"apart": {"NHNH*": "N to 2 Rh (×2)", "NH*": "N to 4 Rh"}, "along_the_path": {"before": {"eV_against_the_top_on_the_structures_mesh": -0.8, "parting_N1–N3_Å": 1.41, "bonded": "N to 2 Rh (×2)"}, "top": {"eV_against_the_top_on_the_structures_mesh": 0.0, "parting_N1–N3_Å": 2.06, "bonded": "N to 2 Rh (×2)"}, "after": {"eV_against_the_top_on_the_structures_mesh": -1.92, "parting_N1–N3_Å": 5.39, "bonded": "N to 4 Rh (×2)"}}, "at_the_top": {"bonds_to_the_slab_Å": {"N1–Rh(s)": [1.93, 1.93], "N3–Rh(s)": [1.93, 1.93]}, "own_bonds_Å": {"N1–H2": 1.03, "N3–H4": 1.03}, "bader_charge_e": -0.75, "bader_charges_e": {"N1": -0.76, "H2": 0.39, "N3": -0.76, "H4": 0.39}, "work_function_eV": {"clean": 5.37, "with_it": 4.83}, "d_band_centre_of_the_bonded_atoms_when_clean_eV": -1.69, "largest_move_of_a_slab_atom_Å": 0.13, "wavenumbers_cm-1": "426i 236 440 457 487 528 589 645 713 744 3333 3334", "structure_Å": "N1 0.00 0.00 1.40; H2 0.00 0.18 2.41; N3 0.00 -2.06 1.40; H4 0.00 -2.24 2.41; Rh(s) -1.40 0.33 0.11; Rh(s) 1.40 0.33 0.11; Rh(s) -1.40 -2.38 0.11; Rh(s) 1.40 -2.38 0.11"}}, "notes": ["No barrier was sought between the gas and its adsorbed state."], "run_times": ["a search for a fragment's poses with the learned potential PET-MAD (84 atoms): 294 s on 16 vCPUs (Intel Xeon).", "a search for a step's saddles with the learned potential PET-MAD (84 atoms): 1,022 s on 16 vCPUs (AMD EPYC).", "rev-vdW-DF2 search for a saddle and its ends in our DFT code, with the learned potential PET-MAD choosing the steps (84 atoms): 417 s on 16 vCPUs (AMD EPYC).", "rev-vdW-DF2 relaxation of a slab in our DFT code (80 atoms): 67 s on 16 vCPUs (Intel Xeon).", "rev-vdW-DF2 single point on a slab in our DFT code, with a search for lower electronic states, 3 runs (80 to 84 atoms): 26 to 531 s each on 16 vCPUs (AMD EPYC).", "r²SCAN+rVV10 single point on a slab in our DFT code, with a search for lower electronic states, 2 runs (80 to 84 atoms): 125 to 309 s each on 16 vCPUs (AMD EPYC, Intel Xeon).", "optB88-vdW single point on a slab in our DFT code, with a search for lower electronic states, 2 runs (80 to 84 atoms): 77 to 98 s each on 16 vCPUs (Intel Xeon).", "RPBE single point on a slab in our DFT code, with a search for lower electronic states, 2 runs (80 to 84 atoms): 41 to 54 s each on 16 vCPUs (Intel Xeon).", "searches for saddles and their ends with a learned potential, and not DFT (84 atoms): 11 s on one shared H100.", "rev-vdW-DF2 force constants of an adsorbate by finite differences in our DFT code (84 atoms): 500 s on 16 vCPUs (Intel Xeon)."]}